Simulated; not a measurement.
{"formula": "Y2ScHfP4", "space_group": "P2/m", "property": "electric field gradients and quadrupole couplings", "method": {"name": "r²SCAN", "program": "dft", "known_error": "In our tests on 74 crystals, 83 quadrupole couplings of various elements lay typically 10% from the measured ones, and within 25% four times in five, though small ones can be far off."}, "notes": ["The gradients are for atoms at rest. Vzz is the tensor's principal value of largest size. A coupling is the size of eQVzz/h, for the isotope's tabulated quadrupole moment Q (Stone, IAEA, INDC(NDS)-0833, 2021). A site's number counts its element's sites in the structure's order.", "Spin–orbit coupling is left out, which can move the gradients at and beside Hf. In our tests it moved some heavy elements' by next to nothing, and Bi's in Bi₂Se₃ by over half."], "caution": "Some of these results are doubtful; see the notes after them.", "structure": {"cell": {"a": 6.684, "b": 3.858, "c": 6.699, "beta": 109.31}, "sites": [["Y", "1a", 0, 0, 0], ["Y", "1e", 0.5, 0.5, 0], ["Sc", "1f", 0, 0.5, 0.5], ["Hf", "1g", 0.5, 0, 0.5], ["P", "2m", 0.2467, 0, 0.7326], ["P", "2n", 0.2582, 0.5, 0.2683]], "relaxed_in": "r²SCAN", "starting_structure": "a calculated one from the Alexandria database"}, "values": {"sites": {"Y1": {"Vzz_1e21_V_per_m2": 0.6, "asymmetry": 0.75}, "Y2": {"Vzz_1e21_V_per_m2": 0.59, "asymmetry": 0.43}, "Sc": {"Vzz_1e21_V_per_m2": 0.39, "asymmetry": 0.68, "Vzz_axis": "at 29° to its shortest bond (to P)", "isotope": "45Sc", "quadrupole_coupling_size_MHz": 2.08, "highest_NQR_line_MHz": 0.425}, "Hf": {"Vzz_1e21_V_per_m2": 2.69, "asymmetry": 0.83, "isotope": "177Hf", "quadrupole_coupling_size_MHz": 219, "highest_NQR_line_MHz": 43.6}, "P1": {"Vzz_1e21_V_per_m2": 0.17, "asymmetry": 0.16}, "P2": {"Vzz_1e21_V_per_m2": -0.29, "asymmetry": 0.95}}}, "ground_state": {"method": "r²SCAN", "program": "dft", "energy_above_hull_meV_per_atom": 5, "magnetic_order": "none"}, "notes_on_the_results": {"notes": ["At Y1, Y2, Hf, P1 and P2, a coarser mesh of k-points may change the gradient by up to a quarter, or by 0.04 × 10²¹ V/m² where it is small.", "Where the asymmetry is near 1, Vzz's sign and axis say little."]}, "run_times": {"this_property": ["r²SCAN single point with electric field gradients, 2 runs (8 atoms): 16 s (1,170 k-points) and 22 s (2,448 k-points) on 16 vCPUs (AMD EPYC)."]}}